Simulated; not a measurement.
{"material": "amorphous Al₇₇Si₁₃Ca₁₀ oxide", "family": "silicate glasses and oxynitrides", "design": {"base": "Al", "second": "Si", "second_percent": 13, "third": "Ca", "third_percent": 10, "fourth": null, "fourth_percent": 0, "nitrogen": 0}, "nominal_atomic_percent": {"Al": 30.62, "Ca": 3.98, "O": 60.24, "Si": 5.17}, "method": "The learned potential PET-MAD-S 1.6 cooled 6 melts of about 98 atoms (starting temperature 3200 to 3700 K) at 71 to 82 K/ps, with its pressure corrected to DFT's, to 45% of their starting temperature, and then to 300 K in a few ps. r²SCAN+rVV10 then relaxed each glass's atoms and volume at 0 K. Springs kept the hot anions from pairing. So fast a quench leaves more disorder than a real glass has, and the composition may really crystallise or unmix. VASP then calculated the cells in r²SCAN+rVV10 at one k-point, without spin. A cell counts as relaxed if no force is over 0.15 eV/Å. A learned potential proposes how the ions follow a strain or a field, and directions in which it slides are pinned. That can leave one cell's modulus a fifth too high. The moduli are Voigt's averages, an upper bound. Neighbours are counted within 1.32 times the cation's usual distance to its three nearest anions, and their means are over the cations. The mean bond length averages each kind of bond's median. The formation energy is from the elements' crystals and molecules, whose runs had their own cutoff and k-meshes, with no correction. The electrons' responses are plain r²SCAN's. The spectrum is of independent electrons on a finer mesh, with the empty bands raised by HSE06's shift. Tauc's line is fitted where α is 30,000 to 200,000 per cm, and no gap is given where it ends well below the cells' lowest transitions. The index is at 633 nm, from ε∞ in a finite field, with that spectrum's dispersion.", "check_against_measurements": {"summary": "Against measurements on dense films and bulk glasses of oxides and oxynitrides, this method's mean error, and its root-mean-square error in a change, were: density 1% low and 5% (45 cases); Young's modulus 18% low and 21% (29 cases); index 1% high and 3% (34 cases); dielectric constant κ 3% low and 37% (76 cases); Tauc gap 13% low and 23% (31 cases, and 1 with no value). Over amorphous materials of all sorts, they were 1% high and 2% for 50 bond lengths, and 1% high and 13% for 53 coordination numbers. No formation energy or thermal conductivity was compared.", "properties": {"density": {"bar": "met", "least_change_taken_as_resolved": "12%"}, "Young's modulus": {"bar": "missed, with an error in a change of 21% (23% among films), against a bar of 11% and 64% for predicting no change", "least_change_taken_as_resolved": "26%"}, "refractive index": {"bar": "missed, with an error in a change of 4.1% among films, against a bar of 3.5% and 19% for predicting no change", "least_change_taken_as_resolved": "7%"}, "dielectric constant κ": {"bar": "missed, with an error in a change of 37% (45% among films), against a bar of 15% and 90% for predicting no change", "least_change_taken_as_resolved": "45%"}, "Tauc gap": {"bar": "missed, with an error in a change of 23%, against a bar of 9% and 39% for predicting no change", "least_change_taken_as_resolved": "26%"}, "mean bond length": {"bar": "missed, with an error in a change of 2.7% among films, against a bar of 2% and 22% for predicting no change", "least_change_taken_as_resolved": "4%"}, "mean coordination number": {"bar": "missed, with an error in a change of 13% (15% among films), against a bar of 10% and 69% for predicting no change", "least_change_taken_as_resolved": "17%"}}}, "density_g_per_cm3": {"mean": 2.955, "standard_error": 0.049, "cells": 6}, "youngs_modulus_gpa": {"mean": 119.178, "standard_error": 6.23, "cells": 6}, "refractive_index": {"mean": 1.65, "standard_error": 0.011, "cells": 4}, "static_dielectric_constant": {"mean": 8.272, "standard_error": 0.28, "cells": 4}, "tauc_gap_ev": {"mean": 5.728, "standard_error": 0.061, "cells": 4}, "mean_coordination": {"mean": 4.547, "standard_error": 0.064, "cells": 6}, "mean_bond_length_angstrom": {"mean": 1.863, "standard_error": 0.005, "cells": 6}, "formation_energy_ev_per_atom": {"mean": -3.203, "standard_error": 0.007, "cells": 6}, "reuss_lower_bound_on_youngs_modulus_gpa": 110.451, "neighbours": {"Al": {"O": {"number": 4.411, "median_distance_angstrom": 1.792}}, "Ca": {"O": {"number": 6.25, "median_distance_angstrom": 2.428}}, "O": {"Al": {"number": 2.243, "median_distance_angstrom": 1.792}, "Ca": {"number": 0.424, "median_distance_angstrom": 2.428}, "Si": {"number": 0.339, "median_distance_angstrom": 1.624}}, "Si": {"O": {"number": 4.0, "median_distance_angstrom": 1.624}}}, "spectrum": {"note": "Near and below the gap it includes the defect states that so fast a quench leaves.", "photon_energy_ev": [4.7, 5.2, 5.7, 6.2, 6.7, 7.2, 7.7, 8.2, 8.7], "epsilon_2": [0.0, 0.002, 0.015, 0.062, 0.18, 0.364, 0.556, 0.783, 1.116]}, "notes_on_the_results": {"remarks": ["HSE06's highest filled and lowest empty levels at Γ, which may be a defect's, lie 5.23, 5.45, 5.24, 5.56 eV apart in the cells. It puts the six levels on each side of the gap 1.17 eV further apart, on average, than r²SCAN does.", "Tauc's line is fitted to the cells' mean r²SCAN spectrum of independent electrons, raised by that much, where α is 30,000 to 200,000 cm⁻¹. α first reaches 10,000 cm⁻¹ at 6.20 eV and 100,000 cm⁻¹ at 7.65 eV.", "The cells' own indices are 1.629, 1.650, 1.640, 1.679, and those cells' mean density is 2.981 g/cm³."]}, "run_times": ["melt and quench on the learned potential PET-MAD-S 1.6 (with VASP's single points, to correct its pressure), 6 runs (98 atoms): 3,658 to 6,635 s each on 4 vCPUs (AMD EPYC, Intel Xeon).", "r²SCAN+rVV10 relaxation in VASP, 6 runs (98 atoms): 206 to 706 s each on 16 vCPUs (AMD EPYC, Intel Xeon).", "r²SCAN response to a field in VASP, 4 runs (98 atoms): 479 to 1,136 s each on 16 vCPUs (AMD EPYC, Intel Xeon).", "r²SCAN+rVV10 force constants in VASP, 4 runs (98 atoms): 457 to 697 s each on 16 vCPUs (AMD EPYC, Intel Xeon).", "r²SCAN+rVV10 elastic constants in VASP, 6 runs (98 atoms): 674 to 1,186 s each on 16 vCPUs (AMD EPYC, Intel Xeon).", "HSE06 levels in VASP, 4 runs (98 atoms): 121 to 201 s each on 16 vCPUs (AMD EPYC, Intel Xeon).", "r²SCAN optical spectrum in VASP, 4 runs (98 atoms): 342 to 525 s each on 16 vCPUs (AMD EPYC, Intel Xeon)."]}